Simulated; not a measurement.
{"molecule": "TiCl3I", "what": "The cross section and rate for the ionisation of trichloroiodotitanium by electrons, with its polarisability, in the gas", "formula": "Cl3ITi", "about": "Each species is calculated as one molecule in vacuum, in its lowest form found. Molecules are chosen to fill series, and some have never been made.", "series": ["The ions of MCl3I, in the gas", "The ions of TiCl3X, in the gas", "The ions of TiClₙI, in the gas", "The ions of TiCl₄₋ₙIₙ, in the gas"], "method": {"structure": "The lowest form found of the neutral, a singlet, from starts that the learned potential OrbMol-v2 proposed. It was relaxed in ωB97X-D3(BJ), in PySCF.", "cross_section": "The binary-encounter-Bethe (BEB) model of Kim and Rudd (Phys. Rev. A 50, 3954), a formula with no fitted constant, on the binding and kinetic energies of Hartree–Fock orbitals from PySCF 2.15.1. Those are in def2-TZVP. The level with the largest share (93%) of the orbital that ωB97X-D3(BJ)'s ion lacks is moved to ωB97M-V's vertical ionisation energy, as is any that lies above that, and the others keep Hartree–Fock's energies, which are often too deep. The rates depend strongly on those levels, so they're rougher than the peak. It's the total over all the ions that a collision gives, but leaves out excitation followed by autoionisation. Orbitals of like energies are listed together. Atoms beyond Ne have that basis uncontracted, and SBKJC core potentials, after Huo and Kim (Chem. Phys. Lett. 319, 576). Ionisation from those cores is left out.", "on_G₀W₀'s_levels": "The same sum, on ωB97X-D3(BJ)'s orbitals in that basis, with their binding energies from PySCF's G₀W₀ (density-fitted, by analytic continuation), and with no level moved. Each estimates a band of the photoelectron spectrum, without spin–orbit coupling, though beyond about 20 eV a real band often breaks up into satellites. Levels that DFT puts deeper than 40 eV only keep DFT's energies, and are marked so. A level's make-up is Löwdin's, in the free atoms' orbitals.", "dipole_and_polarisability": "ωB97M-V without its VV10 term, in PySCF, with all electrons in x2c-TZVPPall and diffuse functions. The polarisability is the electronic part alone, from the dipole in small static fields."}, "checks_against_measurements": ["On 1 measured peak cross section of a transition metal's compound, BEB on Hartree–Fock's levels is off by 0.30 Å² (2.0%), but that is too few to judge. BEB on G₀W₀'s levels is off by 9.7%.", "The rates, and the cross sections away from the peak, aren't checked.", "On 23 measured first photoelectron bands of transition metals' compounds (mostly closed shells), G₀W₀ is off by a mean of 0.25 eV (2.6%) and at most 0.7 eV, which passes the limit of 5% that was set beforehand. Their deeper levels aren't checked.", "On 16 measured polarisabilities (of hydrides, halides, three metallocenes and OsO4), ωB97M-V is off by a mean of 0.31 Å³ (3.6%), which passes the limit of 6% that was set beforehand, as do its trends. It had no case like this one, so this counts as unchecked."], "vertical_ionisation_energy_eV": {"ωB97M-V": 10.02, "PBE0-D3(BJ)": 10.01, "r²SCAN-D4": 9.93, "B2GP-PLYP-D3(BJ)": 10.05, "CCSD(T)": 10.09}, "Hartree–Fock_orbitals_[binding_eV,kinetic_eV,electrons]": [[10.9, 15.2, 4, "moved to the ionisation energy"], [12.7, 24.3, 4], [13.5, 22.9, 4], [14.2, 23.6, 6], [14.9, 33.6, 4], [15.3, 25.3, 2], [24.8, 11.6, 2], [30.0, 16.3, 6], [55.1, 66.5, 6], [85.6, 37.7, 2]], "BEB_cross_section_Å²": {"12 eV": 0.767, "15 eV": 2.59, "20 eV": 6.96, "30 eV": 12.2, "50 eV": 16.1, "70 eV": 16.6, "100 eV": 15.8, "200 eV": 12.2, "500 eV": 7.0, "1000 eV": 4.2}, "its_peak": {"eV": 68, "Å²": 16.6}, "BEB_rate_coefficient_for_Maxwellian_electrons_m³_per_s": {"kT = 2 eV": {"value": 4.4e-16, "with_the_methods'_highest_and_lowest_ionisation_energies": [4.2e-16, 4.6e-16]}, "kT = 3 eV": {"value": 3.7e-15, "with_the_methods'_highest_and_lowest_ionisation_energies": [3.6e-15, 3.8e-15]}, "kT = 5 eV": {"value": 2.4e-14, "with_the_methods'_highest_and_lowest_ionisation_energies": [2.4e-14, 2.5e-14]}, "kT = 10 eV": {"value": 1.2e-13, "with_the_methods'_highest_and_lowest_ionisation_energies": [1.2e-13, 1.2e-13]}}, "on_G₀W₀'s_levels": {"G₀W₀_levels_[binding_eV,kinetic_eV,electrons,make-up]": [[10.4, 16.4, 4, "81% I 5p"], [11.7, 26.2, 2, "77% I 5p"], [11.9, 24.7, 2, "100% Cl 3p"], [12.5, 23.1, 4, "85% Cl 3p"], [13.0, 25.7, 6, "84% Cl 3p"], [13.5, 36.9, 4, "77% Cl 3p"], [13.9, 26.0, 2, "84% Cl 3p"], [21.3, 11.8, 2, "91% I 5s"], [25.0, 17.1, 4, "93% Cl 3s"], [25.4, 15.3, 2, "85% Cl 3s"], [47.1, 65.3, 6, "98% Ti 3p", "DFT's"], [72.4, 37.1, 2, "98% Ti 3s", "DFT's"]], "BEB_cross_section_Å²": {"12 eV": 0.59, "15 eV": 3.34, "20 eV": 8.1, "30 eV": 13.9, "50 eV": 18.0, "70 eV": 18.5, "100 eV": 17.6, "200 eV": 13.5, "500 eV": 7.69, "1000 eV": 4.61}, "its_peak": {"eV": 66, "Å²": 18.6}, "BEB_rate_coefficient_for_Maxwellian_electrons_m³_per_s": {"kT = 2 eV": 4.6e-16, "kT = 3 eV": 4.2e-15, "kT = 5 eV": 2.8e-14, "kT = 10 eV": 1.4e-13}, "agreement": "Its first level, at 10.39 eV, is 1% above ωB97M-V's vertical ionisation energy without its spin–orbit shift. Its peak is 12% above that on Hartree–Fock's levels, and its rate at kT = 3 eV is 13% above theirs."}, "in_ωB97M-V": {"dipole_moment_D": 0.38, "mean_polarisability_Å³": 17.2}, "atoms_in_ωB97X-D3(BJ)_Å": "Ti 0.000 0.000 0.000; Cl 0.125 1.502 1.541; Cl -0.484 -1.911 0.871; Cl -1.499 0.552 -1.448; I 2.210 -0.174 -1.149", "run_times": ["ωB97X-D3(BJ) relaxations of a neutral species, with its vibrations, and its single points in four functionals and with spin–orbit coupling, and its ions at that structure, its Hartree–Fock orbitals and its dipole in small fields, in PySCF (5 atoms): 451 s on 8 vCPUs (Intel Xeon).", "ωB97X-D3(BJ) single points of a neutral and its cation, with the neutral's Hartree–Fock orbitals and G0W0 levels, in PySCF (5 atoms): 156 s on 4 vCPUs (Intel Xeon)."]}